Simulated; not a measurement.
{"formula": "ZrS2", "space_group": "P-3m1", "property": "the formation energy and the cohesive energy", "method": {"name": "the RPA on formation and cohesion, starting from the crystal as relaxed in r²SCAN+rVV10", "program": "VASP 6.6.1", "as_run": ["VASP calculated the energy by the RPA, with exact exchange, on r²SCAN's orbitals, for the structure that r²SCAN+rVV10 relaxed, and moved no atom."], "by_quantity": ["formation energy: RPA; from hcp Zr", "cohesive energy: RPA"], "in_general": "Exact exchange plus correlation in the random-phase approximation (RPA), on r²SCAN's orbitals, for the relaxed crystal, its elements and most free atoms, without vibrations. It takes metals and magnets. In our tests it missed 41 measured formation enthalpies by 0.05 eV per atom on average, and r²SCAN by 0.07. Twelve light insulators' cohesive energies were 0.1 to 0.4 eV per atom below the measurements in Goldzak et al. (2022). VASP gives the exchange and correlation energies. In a second check, our DFT code repeats them for the crystal and most elements, but no free atom. Our own scripts combine and extrapolate runs with several cutoffs, k-meshes, boxes and frozen cores.", "caveats": ["The error is judged from the changes with the k-mesh and from tests against a second program. The cohesive energy's error also has an allowance for the free atoms, which is largest, and partly a guess, for an open d shell. Both errors leave out the RPA's own error.", "The RPA's orbitals, r²SCAN's and not PBEsol's, were chosen here partly because they matched measured energies and volumes slightly better, in tests that may have included this crystal."]}, "notes": ["VASP calculated the energy by the RPA, with exact exchange, on r²SCAN's orbitals, for the structure that r²SCAN+rVV10 relaxed, and moved no atom.", "The error is judged from the changes with the k-mesh and from tests against a second program. The cohesive energy's error also has an allowance for the free atoms, which is largest, and partly a guess, for an open d shell. Both errors leave out the RPA's own error. Between two forms of one formula the elements cancel, which usually leaves an error of 0.01 to 0.025 eV per atom. The calculations went as far as 64 k-points for ZrS₂, with reduced cutoffs on the finest mesh."], "structure": {"cell": {"a": 3.674, "c": 5.86}, "sites": [["Zr", "1a", 0, 0, 0], ["S", "2d", "1/3", "2/3", 0.2462]], "relaxed_in": "r²SCAN+rVV10", "starting_structure": "a calculated one from the Materials Project"}, "values": {"formation_energy_by_the_RPA_in_eV_per_atom": "-1.72 (from hcp Zr)", "cohesive_energy_by_the_RPA_in_eV_per_atom": 5.53}, "notes_on_the_results": {"notes": ["Formation energy by the RPA: −1.72 ± 0.03 eV per atom, from hcp Zr (space group P6_3/mmc) and orthorhombic S₈ (space group Fddd), whose energies were found beforehand. That form of S is over our size limit for this set-up of the RPA, so its energy is taken as that of rhombohedral S₆ (space group R-3), less the 40 meV per atom by which r²SCAN+rVV10 puts that above it. Solid Zr and S are as r²SCAN+rVV10 relaxed them.", "r²SCAN+rVV10 itself gives a formation energy of −1.796 eV per atom, from ω-Zr (space group P6/mmm, lower in r²SCAN+rVV10 than its usual form).", "Cohesive energy by the RPA: 5.53 ± 0.10 eV per atom, from free atoms, without zero-point motion. For comparison, it gives 5.9 ± 0.3 for hcp Zr and 2.73 for orthorhombic S₈, in eV per atom.", "r²SCAN+rVV10 itself gives a cohesive energy of 5.84 eV per atom."], "on_the_method": {"uncertainty_of_the_calculation": {"formation energy": "0.03 eV per atom", "cohesive energy": "0.1 eV per atom"}}}, "run_times": {"this_calculation": ["Choice of k-meshes: 1 s on 4 vCPUs (AMD EPYC).", "VASP, r²SCAN ground state, 4 runs (3 atoms): from 13 s (18 k-points) to 28 s (864 k-points) on 16 vCPUs (AMD EPYC), summing to 71 s.", "VASP, RPA@r²SCAN total energy with its ground state (3 atoms, 18 k-points, 460 eV cutoff, all bands, 307 eV response cutoff): 4.5 min on 16 vCPUs (AMD EPYC).", "VASP, RPA@r²SCAN total energy at reduced cutoffs with its ground state, 3 runs (3 atoms, 380 eV cutoff, bands to 220 eV, 150 eV response cutoff): from 41 s (18 k-points) to 3.4 min (4×4×4 k-mesh) on 16 vCPUs, summing to 5.5 min.", "Together these used 3.0 vCPU-hours."]}}